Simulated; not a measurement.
{"material": "amorphous SiO₂/largely crystalline HfO₂ with an oxide layer of Zr", "family": "dipole layers between amorphous silica and largely crystalline hafnia", "design": {"dopant": "Zr", "codopant": null, "share": 50}, "added_cations_1e14_per_cm2": {"Zr": 7.26}, "method": "Learned potentials made this structure. NEP89 quenched the two films, and PET-MAD relaxed them, and then, with every mass set to 25 u, melted the middle of the stack at 5000 K, held it at 3200 K for 4.5 ps, cooled it to 1400 K in 9 ps and then to 100 K, and relaxed it. r²SCAN at 500 eV (PAW, Γ point, dipole correction) then relaxed it for up to 12 steps, towards 0.12 eV/Å. Atoms tagged 0 stayed where the potentials put them, and those tagged 2 moved as one body. The undoped stacks' and crystalline oxides' values were calculated beforehand in the DFT code, with the same PAW files. A threshold shift is the vacuum step of a blank, which is the same stack with a layer of HfO₂, less this stack's.", "check_against_measurements": "This method missed its check: for six elements, differences between mean shifts were 0.32 V off, where 0.25 was allowed and predicting no change gives 0.44. That supports a large change's direction, and not its size. The other quantities are unchecked. No measured shift was compared for Zr.", "limits": "There is no silicon channel, gate metal or fixed charge, and the layer was put at the interface by hand. The potentials have no explicit long-range electrostatics. PET-MAD's energies favour large dipoles more than r²SCAN's do, so it probably exaggerates differences between layers. The slab's free faces can set its gap. The melt's height is fixed by an assumed volume for each oxide, which the added thickness mostly repeats.", "note": "This is one small glass. Its step scatters from glass to glass by 0.6 to 1.2 V, depending on the layer, so only the mean of many is a prediction. A state's shares are as the DFT code divides it among the atoms, and another division would give other shares.", "zero_of_the_shifts": "The blank only adds HfO₂ to HfO₂, which should shift nothing, yet its vacuum step lies 0.26 ± 0.05 V from that of the stack with no layer, for an unknown cause. So the zero of these shifts is unsure by about that much, and those from the blank were mostly more negative than the measured ones. This layer's mean shift is negative from the blank and positive from the stack with no layer, so the calculation doesn't show which way it moves a threshold.", "threshold_shift_of_all_cells_V": {"mean": -0.075, "standard_error": 0.065, "cells": 125, "mean_from_the_stack_with_no_layer": 0.199}, "r2SCAN": {"vacuum_step_hafnia_less_silica_eV": -2.254, "slab_gap_eV": 4.106, "highest_filled_state_shares": {"O": 0.96, "Si": 0.03, "Hf": 0.0, "Zr": 0.01}, "lowest_empty_state_shares": {"O": 0.4, "Si": 0.0, "Hf": 0.58, "Zr": 0.02}, "threshold_shift_V": 0.609, "largest_force_left_eV_per_angstrom": 0.053, "dopants": {"Zr": {"effective_coordination_number": 5.27, "oxygen_bond_angstrom": 2.082, "share_of_its_oxygens_on_Si": 0.47, "share_of_its_oxygens_on_Hf": 0.55}}, "Si_O_Si_bridges": 38, "oxygens_on_one_Si": 20, "O_O_bonds": 0}, "structure_from_the_learned_potentials": {"cell_angstrom": [10.5, 10.5, 29.0], "elements": "O O O O O O Si Si Si O O O Si O Si Si Si Si O O O O O Si O O O Si O O Si O O O Si O O O Si O O Si O O O O O Si Si O Si O O O O O Si O O Si O Si O Si Si Si O O Si O O O O Hf Hf O Hf Hf O O Hf O O O Hf O O O O O O O Hf O Hf O O O O O Hf Hf O O O Hf Hf Hf O Hf O Hf O O O Hf O Hf O O O O O Hf O O O O O Hf O O Hf O Hf O O O Hf O O Hf Hf O O O Zr O O O Zr O O O O Zr O Zr Zr O Zr Zr O O Zr O O O", "tags": "110011000000110100011000011101011011011011000001000010111000010101010111122221121222212121222121212221222112111121121212212111122212111111112212111111111111111111111111", "positions_angstrom": [[1.874, 7.085, 12.477], [3.134, 5.35, 10.578], [2.245, 6.961, 5.89], [9.739, 0.756, 5.104], [10.492, 1.064, 10.385], [6.441, 9.941, 10.398], [4.377, 3.445, 6.672], [8.325, 4.834, 6.452], [2.793, 5.748, 6.819], [3.972, 4.904, 6.039], [1.731, 2.239, 8.742], [9.006, 8.667, 5.431], [3.788, 9.845, 15.615], [0.51, 6.575, 18.098], [6.05, 4.673, 8.68], [7.468, 9.104, 11.32], [5.438, 9.182, 6.508], [8.047, 7.608, 6.228], [8.058, 1.578, 6.874], [2.442, 1.872, 11.234], [8.783, 4.526, 12.379], [2.16, 9.079, 7.641], [0.265, 2.458, 6.68], [9.608, 6.411, 8.463], [4.755, 3.789, 8.232], [6.996, 4.197, 9.899], [0.256, 3.608, 13.911], [10.334, 10.038, 10.9], [3.973, 8.956, 5.833], [9.182, 1.923, 12.743], [6.451, 1.424, 6.752], [6.655, 1.703, 14.377], [3.911, 7.559, 10.772], [10.213, 9.863, 7.311], [9.934, 3.374, 12.506], [0.381, 3.405, 11.152], [1.187, 9.284, 5.233], [5.537, 6.089, 9.308], [3.546, 0.714, 11.489], [9.506, 5.06, 7.565], [9.37, 6.084, 9.999], [3.208, 6.448, 11.835], [5.422, 9.258, 8.151], [1.712, 4.614, 7.29], [3.032, 2.526, 6.558], [6.487, 8.022, 6.102], [5.645, 2.652, 6.04], [3.966, 6.41, 9.6], [9.346, 2.083, 6.014], [3.34, 6.514, 8.131], [2.411, 8.58, 6.105], [6.914, 4.845, 7.299], [7.253, 7.499, 11.458], [8.411, 7.38, 7.837], [0.799, 9.285, 9.828], [0.109, 9.821, 12.49], [1.152, 2.194, 10.324], [0.404, 7.352, 8.234], [8.251, 6.157, 5.515], [1.647, 2.975, 7.313], [6.047, 0.08, 5.948], [9.815, 8.556, 16.207], [5.942, 1.275, 8.285], [5.05, 1.766, 13.942], [10.173, 9.781, 5.69], [5.49, 10.482, 9.226], [8.738, 3.546, 5.53], [4.135, 0.371, 10.012], [0.667, 8.96, 8.255], [3.384, 8.711, 14.581], [8.922, 7.205, 16.574], [2.853, 10.013, 12.279], [4.123, 5.866, 13.026], [2.044, 4.44, 22.364], [9.041, 4.434, 22.37], [0.292, 0.299, 22.072], [0.297, 7.024, 23.465], [7.22, 8.058, 19.743], [5.652, 1.619, 19.792], [7.295, 5.549, 22.085], [2.14, 5.425, 18.507], [7.295, 0.3, 22.079], [5.546, 5.88, 23.896], [0.276, 3.02, 21.881], [3.793, 1.771, 23.465], [9.145, 4.153, 20.134], [2.042, 0.631, 23.882], [3.801, 9.493, 18.653], [5.541, 3.068, 23.85], [1.62, 9.455, 19.99], [2.052, 8.324, 23.828], [3.811, 8.273, 21.877], [0.288, 1.772, 23.464], [2.06, 6.889, 20.009], [3.802, 7.026, 23.465], [7.47, 9.789, 12.808], [9.048, 8.321, 23.842], [7.826, 1.767, 18.043], [2.048, 5.884, 23.888], [2.035, 3.07, 23.831], [5.547, 9.685, 22.361], [0.251, 7.942, 19.68], [9.044, 0.626, 23.89], [3.796, 0.3, 22.07], [5.552, 8.322, 23.84], [7.423, 2.872, 19.809], [5.425, 0.187, 18.334], [5.547, 4.435, 22.373], [9.057, 1.569, 20.174], [3.829, 2.666, 19.843], [2.034, 4.202, 20.172], [5.53, 5.345, 18.497], [5.538, 0.625, 23.888], [8.916, 6.866, 19.577], [0.229, 1.258, 18.221], [7.291, 1.772, 23.472], [3.631, 1.432, 18.142], [9.043, 9.685, 22.363], [5.712, 4.44, 16.416], [9.05, 5.878, 23.894], [3.801, 3.021, 21.884], [9.055, 9.361, 20.181], [3.799, 5.548, 22.08], [2.022, 0.189, 18.382], [6.726, 6.968, 17.928], [5.556, 4.132, 20.209], [0.388, 4.069, 18.016], [9.034, 3.069, 23.848], [7.289, 3.018, 21.887], [2.045, 9.689, 22.357], [5.596, 6.794, 20.091], [0.293, 5.546, 22.079], [3.886, 7.904, 19.817], [2.05, 1.647, 20.02], [9.028, 0.224, 18.632], [3.812, 3.977, 18.296], [7.264, 9.546, 18.186], [0.449, 8.511, 15.099], [4.563, 5.409, 14.895], [5.658, 9.401, 20.222], [0.291, 8.271, 21.879], [7.299, 7.025, 23.472], [9.231, 5.49, 18.001], [7.301, 8.27, 21.882], [3.841, 6.55, 18.233], [7.358, 4.291, 18.32], [7.266, 2.92, 16.416], [8.526, 9.482, 15.61], [5.636, 1.832, 16.911], [8.92, 4.354, 16.309], [0.062, 3.138, 15.807], [8.88, 9.422, 10.593], [5.236, 9.53, 16.411], [10.279, 9.166, 17.746], [1.87, 2.422, 16.227], [6.88, 8.134, 16.29], [4.552, 3.262, 14.428], [7.827, 5.618, 11.055], [8.385, 0.608, 13.933], [2.492, 10.119, 16.536], [1.696, 8.802, 13.413], [3.766, 2.87, 16.442], [4.757, 1.381, 12.418], [9.044, 1.824, 15.606], [0.301, 2.763, 19.753], [4.102, 0.851, 14.935], [5.852, 6.926, 15.217], [3.05, 4.955, 16.058]]}, "structure_after_r2SCAN": {"cell_angstrom": [10.5, 10.5, 29.0], "elements": "O O O O O O Si Si Si O O O Si O Si Si Si Si O O O O O Si O O O Si O O Si O O O Si O O O Si O O Si O O O O O Si Si O Si O O O O O Si O O Si O Si O Si Si Si O O Si O O O O Hf Hf O Hf Hf O O Hf O O O Hf O O O O O O O Hf O Hf O O O O O Hf Hf O O O Hf Hf Hf O Hf O Hf O O O Hf O Hf O O O O O Hf O O O O O Hf O O Hf O Hf O O O Hf O O Hf Hf O O O Zr O O O Zr O O O O Zr O Zr Zr O Zr Zr O O Zr O O O", "tags": "110011000000110100011000011101011011011011000001000010111000010101010111122221121222212121222121212221222112111121121212212111122212111111112212111111111111111111111111", "positions_angstrom": [[1.953, 7.162, 12.369], [3.207, 5.407, 10.52], [2.245, 6.961, 5.89], [9.739, 0.756, 5.104], [10.63, 1.13, 10.409], [6.32, 9.996, 10.434], [4.377, 3.445, 6.672], [8.325, 4.834, 6.452], [2.793, 5.748, 6.819], [3.972, 4.904, 6.039], [1.731, 2.239, 8.742], [9.006, 8.667, 5.431], [4.073, 9.922, 15.222], [0.76, 6.59, 17.698], [6.05, 4.673, 8.68], [7.405, 9.214, 11.322], [5.438, 9.182, 6.508], [8.047, 7.608, 6.228], [8.058, 1.578, 6.874], [2.53, 2.153, 11.192], [8.799, 4.659, 12.342], [2.16, 9.079, 7.641], [0.265, 2.458, 6.68], [9.608, 6.411, 8.463], [4.755, 3.789, 8.232], [6.98, 4.214, 9.917], [0.418, 3.696, 13.651], [10.307, 10.137, 10.869], [3.973, 8.956, 5.833], [9.258, 2.061, 12.476], [6.451, 1.424, 6.752], [6.913, 1.875, 14.063], [3.962, 7.649, 10.672], [10.213, 9.863, 7.311], [9.974, 3.526, 12.324], [0.369, 3.578, 10.944], [1.187, 9.284, 5.233], [5.594, 6.131, 9.262], [3.579, 0.928, 11.339], [9.506, 5.06, 7.565], [9.339, 6.117, 10.0], [3.286, 6.53, 11.729], [5.422, 9.258, 8.151], [1.712, 4.614, 7.29], [3.032, 2.526, 6.558], [6.487, 8.022, 6.102], [5.645, 2.652, 6.04], [4.032, 6.467, 9.546], [9.346, 2.083, 6.014], [3.34, 6.514, 8.131], [2.411, 8.58, 6.105], [6.914, 4.845, 7.299], [7.263, 7.607, 11.422], [8.411, 7.38, 7.837], [0.718, 9.271, 9.847], [0.008, 9.963, 12.514], [1.203, 2.324, 10.291], [0.404, 7.352, 8.234], [8.251, 6.157, 5.515], [1.647, 2.975, 7.313], [6.047, 0.08, 5.948], [10.081, 8.531, 15.934], [5.942, 1.275, 8.285], [5.324, 1.895, 13.624], [10.173, 9.781, 5.69], [5.437, 10.503, 9.194], [8.738, 3.546, 5.53], [4.036, 0.446, 9.864], [0.667, 8.96, 8.255], [3.671, 8.777, 14.184], [9.149, 7.216, 16.253], [2.803, 10.278, 12.142], [4.293, 5.974, 12.84], [2.314, 4.492, 21.932], [9.311, 4.486, 21.938], [0.562, 0.351, 21.641], [0.568, 7.076, 23.034], [7.495, 8.118, 19.319], [5.926, 1.677, 19.384], [7.565, 5.601, 21.654], [2.432, 5.469, 18.002], [7.565, 0.352, 21.648], [5.817, 5.932, 23.465], [0.547, 3.072, 21.45], [4.064, 1.823, 23.034], [9.443, 4.223, 19.675], [2.312, 0.683, 23.451], [4.059, 9.542, 18.247], [5.811, 3.12, 23.418], [1.897, 9.499, 19.593], [2.322, 8.376, 23.397], [4.081, 8.325, 21.445], [0.559, 1.824, 23.033], [2.345, 6.94, 19.552], [4.072, 7.078, 23.033], [7.417, 9.847, 12.835], [9.318, 8.373, 23.411], [8.102, 1.841, 17.635], [2.318, 5.936, 23.457], [2.306, 3.122, 23.4], [5.818, 9.737, 21.929], [0.527, 7.973, 19.27], [9.314, 0.678, 23.458], [4.067, 0.352, 21.639], [5.822, 8.374, 23.408], [7.672, 2.922, 19.378], [5.692, 0.226, 17.943], [5.817, 4.487, 21.941], [9.329, 1.634, 19.762], [4.093, 2.708, 19.436], [2.31, 4.245, 19.729], [5.808, 5.409, 18.118], [5.809, 0.677, 23.456], [9.18, 6.926, 19.18], [0.494, 1.308, 17.79], [7.562, 1.824, 23.04], [3.896, 1.458, 17.75], [9.313, 9.737, 21.931], [5.941, 4.512, 16.055], [9.32, 5.93, 23.462], [4.072, 3.073, 21.452], [9.31, 9.428, 19.773], [4.069, 5.6, 21.649], [2.284, 0.222, 17.979], [6.937, 7.076, 17.534], [5.82, 4.178, 19.814], [0.678, 4.081, 17.592], [9.305, 3.121, 23.416], [7.56, 3.07, 21.455], [2.316, 9.741, 21.925], [5.868, 6.847, 19.711], [0.564, 5.598, 21.648], [4.151, 7.94, 19.39], [2.314, 1.677, 19.606], [9.29, 0.297, 18.226], [4.113, 4.013, 17.915], [7.541, 9.621, 17.768], [0.768, 8.431, 14.896], [4.745, 5.519, 14.677], [5.931, 9.465, 19.792], [0.562, 8.323, 21.448], [7.57, 7.077, 23.04], [9.502, 5.471, 17.667], [7.571, 8.322, 21.45], [4.139, 6.612, 17.802], [7.605, 4.381, 17.951], [7.507, 2.944, 15.963], [8.874, 9.504, 15.299], [5.901, 1.912, 16.572], [9.162, 4.34, 15.978], [0.318, 3.125, 15.518], [8.798, 9.663, 10.605], [5.498, 9.601, 16.028], [10.565, 9.182, 17.424], [2.15, 2.428, 15.85], [7.155, 8.211, 15.89], [4.757, 3.372, 14.111], [7.768, 5.703, 11.029], [8.77, 0.57, 13.615], [2.751, 10.157, 16.12], [1.86, 8.908, 13.244], [4.029, 2.895, 16.092], [4.916, 1.508, 12.125], [9.308, 1.793, 15.262], [0.591, 2.808, 19.332], [4.39, 0.946, 14.611], [6.1, 6.996, 14.866], [3.194, 5.052, 15.829]]}, "run_times": ["melt and quench of 2 cells with the learned potential PET-MAD, 64 runs (168 atoms): 2,068 to 5,684 s each on 4 vCPUs (AMD EPYC, Intel Xeon).", "r²SCAN relaxation, 127 runs (168 atoms): 86 to 1,013 s each on 16 vCPUs (AMD EPYC, Intel Xeon).", "HSE06 single point, 4 runs (168 atoms): 453 to 601 s each on 16 vCPUs (AMD EPYC)."]}